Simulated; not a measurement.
{"formula": "ErCu(TeO3)2Br", "space_group": "P2_1/c", "property": "effective masses", "method": {"name": "r²SCAN without spin–orbit coupling or phonons, as the bare bands' conductivity masses, averaged over each edge's carriers at 300 K", "program": "Our DFT code and BoltzTraP2 26.3.1"}, "notes": ["A carrier's mass is the harmonic mean over directions.", "The distance to the next band is the least at one k-point, among the states within 0.1 eV of the edge.", "The masses are averaged over magnetic domains.", "Spin–orbit coupling on its heavy atoms can change the masses markedly.", "Real 4f levels, which are left out, can lie within the gap, and then take the place of a band edge.", "The moments are held in their order, which a real crystal may have lost at 300 K. Another order, even of nearly the same energy, can halve or double a heavy mass.", "Values are capped at 50 mₑ. A heavier mass is only rough, and the interpolation's noise can make it far too light.", "The remaining notes are on the crystal's structure and ground state.", "Er is calculated as trivalent, with its 4f electrons held in the core, so their moment and levels are left out. Its PAW file is pslibrary's, regenerated with an added f projector that was set by agreement with VASP.", "The ground state leaves out spin–orbit coupling, which may narrow its gap.", "r²SCAN can choose the wrong magnetic order, or give one to a crystal that really has none."], "caution": "Some of these results are doubtful; see the notes after them.", "structure": {"cell": {"a": 5.376, "b": 14.864, "c": 9.295, "beta": 97.69}, "sites": [["Er", "4e", 0.2473, 0.088, 0.483], ["Cu", "4e", 0.2377, 0.2336, 0.2023], ["Te", "4e", 0.2521, 0.6411, 0.7703], ["Te", "4e", 0.2617, 0.5992, 0.2783], ["Br", "4e", 0.2436, 0.1006, 0.9599], ["O", "4e", 0.0052, 0.1707, 0.6177], ["O", "4e", 0.0173, 0.6851, 0.1977], ["O", "4e", 0.1219, 0.5216, 0.1304], ["O", "4e", 0.3813, 0.5388, 0.8741], ["O", "4e", 0.4736, 0.1469, 0.313], ["O", "4e", 0.4919, 0.2078, 0.6142]], "relaxed_in": "r²SCAN", "starting_structure": "a measured one from the Crystallography Open Database"}, "values": {"electron_mass_mₑ": "over 50", "electron_masses_by_direction_mₑ": {"along a": 25, "along b": "over 50", "normal to the ab plane": "over 50"}, "electron_density_of_states_mass_mₑ": 18, "effective_density_of_conduction_states_at_300_K_per_cm3": 2e+21, "distance_to_the_next_conduction_band_of_its_spin_eV": 0.0, "hole_mass_mₑ": 7.0, "hole_masses_by_direction_mₑ": {"normal to the bc plane": 3.3, "along c": 13, "along b": 22}, "hole_density_of_states_mass_mₑ": 9.1, "effective_density_of_valence_states_at_300_K_per_cm3": 6.9e+20, "distance_to_the_next_valence_band_of_its_spin_eV": 0.0}, "ground_state": {"method": "r²SCAN", "program": "our DFT code", "energy_above_hull_meV_per_atom": 0, "magnetic_order_without_4f_moments": "antiferromagnetic"}, "notes_on_the_results": {"notes": ["Electrons: 25.4 mₑ along a, 78 along b and 170 normal to the ab plane, with a harmonic mean of 52. Their density-of-states mass, with all bands and valleys, is 18.3 mₑ. At the edge's own wavevector, the next band of its spin lies 0.01 eV higher. Among the states within 0.1 eV of the edge, that vertical distance falls to zero.", "Two bands of one spin meet at the valence top, to within 5 meV.", "The gap of these bands, 1.82 eV, is well under HSE06's, 3.47, but HSE06 can overstate the gaps of such compounds, so either may be the nearer.", "The magnetic cell is twice as large as the crystal's primitive cell. That folds the bands, so the next band can be the same one, brought from another wavevector.", "The remaining notes are on the crystal's structure and ground state.", "Without a U, the gap in r²SCAN of a compound with moments on an open d shell can be several times too narrow."], "on_the_method": {"known_error": "We have no test on magnets or on bands as narrow as its electrons' and holes', whose masses depend strongly on the functional, and whose real carriers often hop as small polarons."}}, "run_times": {"this_property": ["Our DFT code, r²SCAN single point with band energies, 12 runs (88 atoms, 32 k-points, spin-polarised): from 2.8 min (bands at 21 k-points) to 10 min (bands at 108 k-points) on 16 vCPUs (AMD EPYC), summing to 85 min.", "BoltzTraP2, band interpolation and Boltzmann transport (88 atoms, 46 bands, 368 irreducible k-points): 7 s on 4 vCPUs (Intel Xeon).", "Together these used 23 vCPU-hours."]}}